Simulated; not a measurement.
{"series": "Responses to fields and strains: Hf0.5Zr0.5O2 with 2n Tm on cation sites and n anion vacancies, in a cell of 32 formula units, stress-free", "what_changes": "the number n", "about": "These values are gathered from the members' own records, and the series may have further members that aren't given here. A pair of members is compared in the methods that have both. The methods disagree on it if two put it in opposite orders, each by more than any stated margin, and it's otherwise too close to tell if one is within that margin. Signs are counted likewise. A percentage is null where the mean size is within the margin. Agreement between methods doesn't show that they're right.", "quantities": [{"quantity": "the polar phase's mean static permittivity", "methods_and_checks": ["DFT, for one domain at 0 K, from structures that the learned potential PET-MAD proposed. Each functional has its own relaxations. Against measurements, the static permittivity of stress-free cells in r²SCAN+rVV10 had errors of −31 to +145% (8 values) in HfO2 and its alloys and −11 to +27% (6 values) in ZrO2 and its alloys."], "members": [{"member": "n = 0 (Hf16Zr16O64)", "r²SCAN+rVV10": 22.9, "r²SCAN": 23.6, "PBEsol": 24.2, "LDA": 22.7, "HSE06": 22.7}, {"member": "n = 1 (Hf15Zr15Tm2O63)", "r²SCAN+rVV10": 22.7, "r²SCAN": 23.4, "PBEsol": 24.0, "LDA": 22.7, "HSE06": 22.6}, {"member": "n = 2 (Hf14Zr14Tm4O62)", "r²SCAN+rVV10": 24.1, "r²SCAN": 24.6, "PBEsol": 25.7, "LDA": 24.9, "HSE06": 24.0}, {"member": "n = 3 (Hf13Zr13Tm6O61)", "note": "In every method the polar cell lies 33 to 37% of the way from the pure phase to the tetragonal phase, so its piezoelectric constants can be far from an undistorted one's.", "r²SCAN+rVV10": 24.3, "r²SCAN": 24.8, "PBEsol": 26.0, "LDA": 27.8, "HSE06": 24.1}], "agreement": {"margin": 0.2, "all methods": {"on_each_member's_sign": {"agree": 4, "disagree": 0}, "on_each_pair's_order": {"agree": 4, "disagree": 0, "too_close_to_tell": 2}}, "r²SCAN against r²SCAN+rVV10": {"on_each_member's_sign": {"agree": 4, "disagree": 0}, "on_each_pair's_order": {"agree": 4, "disagree": 0, "too_close_to_tell": 2}, "mean_difference": 0.6, "mean_absolute_difference_as_percent_of_the_mean_size": 2.6, "mean_absolute_difference_in_changes_between_members_as_percent_of_their_mean_size": 13.3}, "PBEsol against r²SCAN+rVV10": {"on_each_member's_sign": {"agree": 4, "disagree": 0}, "on_each_pair's_order": {"agree": 4, "disagree": 0, "too_close_to_tell": 2}, "mean_difference": 1.47, "mean_absolute_difference_as_percent_of_the_mean_size": 6.3, "mean_absolute_difference_in_changes_between_members_as_percent_of_their_mean_size": 25.0}, "LDA against r²SCAN+rVV10": {"on_each_member's_sign": {"agree": 4, "disagree": 0}, "on_each_pair's_order": {"agree": 4, "disagree": 0, "too_close_to_tell": 2}, "mean_difference": 1.02, "mean_absolute_difference_as_percent_of_the_mean_size": 4.8, "mean_absolute_difference_in_changes_between_members_as_percent_of_their_mean_size": 198.3}, "HSE06 against r²SCAN+rVV10": {"on_each_member's_sign": {"agree": 4, "disagree": 0}, "on_each_pair's_order": {"agree": 4, "disagree": 0, "too_close_to_tell": 2}, "mean_difference": -0.15, "mean_absolute_difference_as_percent_of_the_mean_size": 0.6, "mean_absolute_difference_in_changes_between_members_as_percent_of_their_mean_size": 6.7}}}, {"quantity": "the polar phase's e33, in C/m²", "methods_and_checks": ["DFT, for one domain at 0 K, from structures that the learned potential PET-MAD proposed. Each functional has its own relaxations. Signs are for an axis along the polarisation, as counted from the fluorite structure. This quantity wasn't checked against measurements in HfO2 or ZrO2."], "members": [{"member": "n = 0 (Hf16Zr16O64)", "r²SCAN+rVV10": -1.52, "r²SCAN": -1.37, "PBEsol": -1.44, "LDA": -1.61, "HSE06": -1.35}, {"member": "n = 1 (Hf15Zr15Tm2O63)", "r²SCAN+rVV10": -1.39, "r²SCAN": -1.22, "PBEsol": -1.3, "LDA": -1.48, "HSE06": -1.17}, {"member": "n = 2 (Hf14Zr14Tm4O62)", "r²SCAN": -0.52, "PBEsol": -0.59, "LDA": -0.74, "HSE06": -0.42}, {"member": "n = 3 (Hf13Zr13Tm6O61)", "note": "In every method the polar cell lies 33 to 37% of the way from the pure phase to the tetragonal phase, so its piezoelectric constants can be far from an undistorted one's.", "r²SCAN": -0.37, "PBEsol": -0.43, "LDA": -0.44, "HSE06": -0.29}]}, {"quantity": "the polar phase's d33 with its plane clamped, in pm/V", "methods_and_checks": ["DFT, for one domain at 0 K, from structures that the learned potential PET-MAD proposed. Each functional has its own relaxations. Signs are for an axis along the polarisation, as counted from the fluorite structure. This quantity wasn't checked against measurements in HfO2 or ZrO2."], "members": [{"member": "n = 0 (Hf16Zr16O64)", "r²SCAN+rVV10": -3.88, "r²SCAN": -3.48, "PBEsol": -3.82, "LDA": -4.16, "HSE06": -3.32}, {"member": "n = 1 (Hf15Zr15Tm2O63)", "r²SCAN+rVV10": -3.66, "r²SCAN": -3.18, "PBEsol": -3.54, "LDA": -3.89, "HSE06": -2.97}, {"member": "n = 2 (Hf14Zr14Tm4O62)", "r²SCAN": -1.18, "PBEsol": -1.41, "LDA": -1.72, "HSE06": -0.86}, {"member": "n = 3 (Hf13Zr13Tm6O61)", "note": "In every method the polar cell lies 33 to 37% of the way from the pure phase to the tetragonal phase, so its piezoelectric constants can be far from an undistorted one's.", "r²SCAN": -1.0, "PBEsol": -1.22, "LDA": -1.22, "HSE06": -0.78}]}, {"quantity": "the tetragonal phase's mean static permittivity", "methods_and_checks": ["DFT, for one domain at 0 K, from structures that the learned potential PET-MAD proposed. Each functional has its own relaxations. Against measurements, the static permittivity of stress-free cells in r²SCAN+rVV10 had errors of −31 to +145% (8 values) in HfO2 and its alloys and −11 to +27% (6 values) in ZrO2 and its alloys."], "members": [{"member": "n = 0 (Hf16Zr16O64)", "r²SCAN+rVV10": 60.2, "r²SCAN": 77.3, "PBEsol": 63.4, "LDA": 46.2, "HSE06": 62.9}, {"member": "n = 1 (Hf15Zr15Tm2O63)", "r²SCAN+rVV10": 46.4, "r²SCAN": 58.9, "PBEsol": 49.2, "LDA": 38.6, "HSE06": 50.0}, {"member": "n = 2 (Hf14Zr14Tm4O62)", "note": "In r²SCAN+rVV10, r²SCAN, PBEsol and HSE06 the tetragonal cell has distorted with the cell's own period, and only 76% of the Hf and Zr that could have eight bonds keep them. That can halve its permittivity.", "r²SCAN+rVV10": 32.0, "r²SCAN": 40.8, "PBEsol": 33.7, "LDA": 30.7, "HSE06": 31.8}, {"member": "n = 3 (Hf13Zr13Tm6O61)", "note": "In r²SCAN+rVV10 it's nearer to the cubic phase than to the tetragonal one. In HSE06 the tetragonal cell has distorted with the cell's own period, and only 74% of the Hf and Zr that could have eight bonds keep them. That can halve its permittivity.", "r²SCAN+rVV10": 32.8, "r²SCAN": 34.8, "PBEsol": 36.4, "LDA": 31.1, "HSE06": 33.9}], "agreement": {"margin": 0.5, "all methods": {"on_each_member's_sign": {"agree": 4, "disagree": 0}, "on_each_pair's_order": {"agree": 5, "disagree": 1}}, "r²SCAN against r²SCAN+rVV10": {"on_each_member's_sign": {"agree": 4, "disagree": 0}, "on_each_pair's_order": {"agree": 5, "disagree": 1}, "mean_difference": 10.1, "mean_absolute_difference_as_percent_of_the_mean_size": 23.6, "mean_absolute_difference_in_changes_between_members_as_percent_of_their_mean_size": 49.9}, "PBEsol against r²SCAN+rVV10": {"on_each_member's_sign": {"agree": 4, "disagree": 0}, "on_each_pair's_order": {"agree": 6, "disagree": 0}, "mean_difference": 2.83, "mean_absolute_difference_as_percent_of_the_mean_size": 6.6, "mean_absolute_difference_in_changes_between_members_as_percent_of_their_mean_size": 6.2}, "LDA against r²SCAN+rVV10": {"on_each_member's_sign": {"agree": 4, "disagree": 0}, "on_each_pair's_order": {"agree": 5, "disagree": 0, "too_close_to_tell": 1}, "mean_difference": -6.2, "mean_absolute_difference_as_percent_of_the_mean_size": 14.5, "mean_absolute_difference_in_changes_between_members_as_percent_of_their_mean_size": 45.0}, "HSE06 against r²SCAN+rVV10": {"on_each_member's_sign": {"agree": 4, "disagree": 0}, "on_each_pair's_order": {"agree": 6, "disagree": 0}, "mean_difference": 1.8, "mean_absolute_difference_as_percent_of_the_mean_size": 4.4, "mean_absolute_difference_in_changes_between_members_as_percent_of_their_mean_size": 13.2}}}, {"quantity": "the monoclinic phase's mean static permittivity", "methods_and_checks": ["DFT, for one domain at 0 K, from structures that the learned potential PET-MAD proposed. Each functional has its own relaxations. Against measurements, the static permittivity of stress-free cells in r²SCAN+rVV10 had errors of −31 to +145% (8 values) in HfO2 and its alloys and −11 to +27% (6 values) in ZrO2 and its alloys."], "members": [{"member": "n = 0 (Hf16Zr16O64)", "r²SCAN+rVV10": 18.5, "r²SCAN": 18.8, "PBEsol": 19.4, "LDA": 18.5, "HSE06": 18.1}, {"member": "n = 1 (Hf15Zr15Tm2O63)", "r²SCAN+rVV10": 18.0, "r²SCAN": 18.4, "PBEsol": 18.9, "LDA": 18.0, "HSE06": 17.8}, {"member": "n = 2 (Hf14Zr14Tm4O62)", "r²SCAN+rVV10": 18.0, "r²SCAN": 18.4, "PBEsol": 18.8, "LDA": 17.9, "HSE06": 17.7}, {"member": "n = 3 (Hf13Zr13Tm6O61)", "r²SCAN+rVV10": 17.4, "r²SCAN": 17.7, "PBEsol": 18.2, "LDA": 17.3, "HSE06": 17.1}], "agreement": {"margin": 0.2, "all methods": {"on_each_member's_sign": {"agree": 4, "disagree": 0}, "on_each_pair's_order": {"agree": 5, "disagree": 0, "too_close_to_tell": 1}}, "r²SCAN against r²SCAN+rVV10": {"on_each_member's_sign": {"agree": 4, "disagree": 0}, "on_each_pair's_order": {"agree": 5, "disagree": 0, "too_close_to_tell": 1}, "mean_difference": 0.35, "mean_absolute_difference_as_percent_of_the_mean_size": 1.9, "mean_absolute_difference_in_changes_between_members_as_percent_of_their_mean_size": 12.1}, "PBEsol against r²SCAN+rVV10": {"on_each_member's_sign": {"agree": 4, "disagree": 0}, "on_each_pair's_order": {"agree": 5, "disagree": 0, "too_close_to_tell": 1}, "mean_difference": 0.85, "mean_absolute_difference_as_percent_of_the_mean_size": 4.7, "mean_absolute_difference_in_changes_between_members_as_percent_of_their_mean_size": 12.1}, "LDA against r²SCAN+rVV10": {"on_each_member's_sign": {"agree": 4, "disagree": 0}, "on_each_pair's_order": {"agree": 5, "disagree": 0, "too_close_to_tell": 1}, "mean_difference": -0.05, "mean_absolute_difference_as_percent_of_the_mean_size": 0.3, "mean_absolute_difference_in_changes_between_members_as_percent_of_their_mean_size": 12.1}, "HSE06 against r²SCAN+rVV10": {"on_each_member's_sign": {"agree": 4, "disagree": 0}, "on_each_pair's_order": {"agree": 5, "disagree": 0, "too_close_to_tell": 1}, "mean_difference": -0.3, "mean_absolute_difference_as_percent_of_the_mean_size": 1.7, "mean_absolute_difference_in_changes_between_members_as_percent_of_their_mean_size": 18.2}}}]}